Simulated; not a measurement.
{"formula": "ErB2C2", "space_group": "P4/mbm", "property": "phonon spectrum", "method": {"name": "harmonic phonons by finite displacements in r²SCAN", "program": "Our DFT code for the forces and phonopy 4.13 for the interpolation, with our own scripts for the force constants and sums", "known_error": "In our tests on crystals that r²SCAN makes metals without moments, the entropy at 298 K was typically 2% from the measured one and at worst 13% too low (13 crystals), the highest optical frequency at Γ, without any longitudinal shift, typically 4% and at worst 14% (14), and the zone's boundary wasn't tested."}, "notes": ["The force constants are from frozen waves at 9 distinct wavevectors, on a superlattice that is at least 10 Å across.", "The electrons are smeared by 0.15 eV, which weakens any anomaly that comes from the Fermi surface.", "The sums over the modes are given whether or not the crystal survives to each temperature, and leave out anharmonicity, thermal expansion and the electrons' part.", "The sums also lack the part of the 4f electrons that are held in the core.", "The k-points can move a metal's low modes far: in our tests a denser mesh raised one by half in one metal, and made a large imaginary one real in another.", "An instability that the Fermi surface causes between the calculated wavevectors could be missed, as could a weak one to a uniform strain.", "The Debye temperature is that of a Debye spectrum with the same mean frequency, and can lie far from the usual one, which rests on the sound waves.", "The dispersion's lines are in the reciprocal axes of the conventional cell, and run from Γ up to the wave that doubles the primitive cell. A point with * is interpolated, which is least sure for the lowest branches, and can make a real mode imaginary.", "Our tests of these vibrations against measurement had no crystal with a partly filled 4f shell in the core.", "The remaining notes are on the crystal's structure and ground state.", "Er is calculated as trivalent, with its 4f electrons held in the core, so their moment and levels are left out. Its PAW file is pslibrary's, regenerated with an added f projector that was set by agreement with VASP."], "values": {"has_imaginary_modes": false, "highest_frequency_cm-1": 1362, "optical_frequencies_at_gamma_cm-1": [113, 117, 117, 240, 240, 240, 246, 370, 401, 401, 476, 476, 569, 600, 627, 793, 811, 811, 855, 910, 947, 947, 969, 1187, 1204, 1204, 1355], "frequencies_at_zone_boundary_cm-1": {"X": [92, 92, 98, 98, 120, 120, 259, 259, 379, 379, 388, 388, 447, 447, 531, 531, 597, 597, 626, 626, 868, 868, 919, 919, 995, 995, 1206, 1206, 1293, 1293], "M": [96, 96, 113, 113, 131, 131, 276, 276, 351, 351, 373, 373, 415, 415, 588, 588, 617, 617, 645, 645, 767, 767, 897, 897, 1065, 1065, 1196, 1196, 1304, 1304], "Z": [105, 105, 121, 121, 142, 171, 234, 234, 237, 321, 345, 391, 391, 434, 434, 571, 617, 630, 794, 800, 816, 816, 909, 953, 953, 956, 1188, 1206, 1206, 1362], "A": [107, 107, 109, 109, 146, 146, 289, 289, 368, 368, 405, 405, 442, 442, 568, 568, 604, 604, 632, 632, 764, 764, 904, 904, 1056, 1056, 1199, 1199, 1300, 1300], "R": [108, 108, 113, 113, 150, 150, 285, 285, 374, 374, 408, 408, 429, 429, 532, 532, 576, 576, 630, 630, 865, 865, 912, 912, 1001, 1001, 1204, 1204, 1300, 1300]}, "dispersion_cm-1": {"(ζ, 0, 0)": {"ζ = 0": [0, 0, 0, 113, 117, 117, 240, 240, 240, 246, 370, 401, 401, 476, 476, 569, 600, 627, 793, 811, 811, 855, 910, 947, 947, 969, 1187, 1204, 1204, 1355], "ζ = 1/4*": [52, 67, 97, 109, 112, 120, 249, 253, 283, 333, 392, 396, 413, 460, 464, 582, 586, 600, 708, 743, 855, 855, 891, 948, 969, 995, 1192, 1207, 1236, 1338], "ζ = 1/2": [92, 92, 98, 98, 120, 120, 259, 259, 379, 379, 388, 388, 447, 447, 531, 531, 597, 597, 626, 626, 868, 868, 919, 919, 995, 995, 1206, 1206, 1293, 1293]}, "(ζ, ζ, 0)": {"ζ = 0": [0, 0, 0, 113, 117, 117, 240, 240, 240, 246, 370, 401, 401, 476, 476, 569, 600, 627, 793, 811, 811, 855, 910, 947, 947, 969, 1187, 1204, 1204, 1355], "ζ = 1/4*": [68, 84, 106, 112, 113, 122, 252, 262, 285, 377, 389, 433, 446, 448, 462, 513, 595, 606, 696, 744, 782, 878, 878, 901, 1023, 1024, 1195, 1200, 1261, 1328], "ζ = 1/2": [96, 96, 113, 113, 131, 131, 276, 276, 351, 351, 373, 373, 415, 415, 588, 588, 617, 617, 645, 645, 767, 767, 897, 897, 1065, 1065, 1196, 1196, 1304, 1304]}, "(0, 0, ζ)": {"ζ = 0": [0, 0, 0, 113, 117, 117, 240, 240, 240, 246, 370, 401, 401, 476, 476, 569, 600, 627, 793, 811, 811, 855, 910, 947, 947, 969, 1187, 1204, 1204, 1355], "ζ = 1/4": [76, 76, 113, 119, 119, 126, 228, 236, 236, 274, 358, 417, 417, 434, 434, 566, 610, 629, 793, 814, 814, 835, 910, 950, 950, 965, 1190, 1209, 1209, 1357], "ζ = 1/2": [105, 105, 121, 121, 142, 171, 234, 234, 237, 321, 345, 391, 391, 434, 434, 571, 617, 630, 794, 800, 816, 816, 909, 953, 953, 956, 1188, 1206, 1206, 1362]}}, "density_of_states": {"bin_width_cm-1": 100, "percent_of_modes": [3, 17, 8, 8, 13, 9, 6, 4, 8, 6, 4, 3, 7, 3]}, "mean_frequency_cm-1": 588, "mean_frequency_by_element_cm-1": {"Er": 117, "B": 717, "C": 695}, "debye_temperature_of_the_mean_frequency_K": 1128, "widest_gap_cm-1": 122, "branch_groups": [{"branches": 6, "range_cm-1": [0, 171], "kinetic_energy_percent": {"Er": 98}}, {"branches": 20, "range_cm-1": [228, 1065], "kinetic_energy_percent": {"B": 51, "C": 48}}, {"branches": 4, "range_cm-1": [1187, 1362], "kinetic_energy_percent": {"C": 57, "B": 43}}], "zero_point_energy_meV_per_atom": 109.4, "vibrational_free_energy_meV_per_atom": {"50 K": 109, "100 K": 108, "200 K": 102, "298 K": 90, "600 K": 27, "1000 K": -105}, "vibrational_entropy_J_per_K_mol_atoms": {"50 K": 1.0, "100 K": 3.6, "200 K": 8.8, "298 K": 13.7, "600 K": 25.9, "1000 K": 37.1}, "isochoric_heat_capacity_J_per_K_mol_atoms": {"50 K": 2.3, "100 K": 5.3, "200 K": 10.3, "298 K": 14.2, "600 K": 20.4, "1000 K": 23.0}, "isochoric_specific_heat_at_298_K_J_per_g_K": 0.333, "mean_on_site_force_constant_N_per_m": {"Er": 150, "B": 391, "C": 426}, "rms_displacement_along_one_axis_at_298_K_Å": {"Er": 0.062, "B": 0.065, "C": 0.064}, "rms_displacement_along_one_axis_at_0_K_Å": {"Er": 0.03, "B": 0.053, "C": 0.052}, "rms_displacement_by_axis_at_298_K_Å": {"Er": {"c": 0.062, "perpendicular to c": 0.062}, "B": {"c": 0.081, "perpendicular to c": 0.055}, "C": {"c": 0.081, "perpendicular to c": 0.054}}}, "structure": {"cell": {"a": 5.317, "c": 3.503}, "sites": [["Er", "2a", 0, 0, 0], ["B", "4h", 0.136, 0.636, 0.5], ["C", "4h", 0.3375, 0.8375, 0.5]], "relaxed_in": "r²SCAN", "starting_structure": "a measured one from the Crystallography Open Database"}, "ground_state": {"method": "r²SCAN", "program": "our DFT code", "energy_above_hull_meV_per_atom": 0, "magnetic_order_without_4f_moments": "none"}, "notes_on_the_results": {"notes": ["The zone's boundary is listed only where a wave doubles the cell. The softest mode there has 94% of its kinetic energy on Er, and moves the atoms mostly along c. Er moves furthest."]}, "run_times": {"this_property": ["Our DFT code, r²SCAN single point (10 atoms, 1,024 k-points): 23 s on 4 vCPUs (Intel Xeon).", "Our DFT code, r²SCAN single point, 35 runs: from 21 s (20 atoms, 512 k-points) to 3.7 min (40 atoms, 256 k-points) on 16 vCPUs, summing to 49 min.", "phonopy, phonon spectrum and thermal properties from given force constants (10 atoms): 1 s on 4 vCPUs (AMD EPYC).", "phonopy, phonon density of states from given force constants (10 atoms): 1 s on 4 vCPUs (AMD EPYC).", "phonopy, phonon dispersion from given force constants (10 atoms): 2 s on 4 vCPUs (AMD EPYC).", "Together these used 13 vCPU-hours."]}}